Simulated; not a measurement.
{"formula": "CaSn3S4", "space_group": "Pm", "property": "orbital make-up of the electronic states", "method": {"name": "r²SCAN+rVV10, with Löwdin's projections of the states", "program": "our DFT code", "known_error": "In our tests on 61 crystals, our DFT code and VASP agreed within 0.05 eV on a centre and 1 point on a share nine times in ten, but another choice of orbitals often changes a share by 10 to 60% of itself, and typically moves a centre by 0.1 eV, or by 0.3 for an early metal's d and 0.7 for a metal's p."}, "notes": ["Our DFT code projects the states on free atoms' orbitals, made orthogonal by Löwdin's method, and our own script averages over energy, so counts and shares are approximate.", "A shell's centre is the mean energy of the middle 80% of its filled states, over all its element's atoms, and its marks are the means around their 10% and 90% points. Its count includes its share of the bonds, so a formally empty shell has one too.", "Energies are from the valence-band top, and states are counted down to −17 eV. A shell may have gaps between its marks, so its centre is a mean and needn't be a level. Weight in a distant band can pull a mark far out, and the centre too.", "The shares of the highest filled and the lowest empty state are means over any states that are degenerate with them. Those within 0.3 eV can differ, since a flatter band nearby can outweigh that state.", "The rest of the states lies in shells that aren't named, such as most elements' outer s, or in no orbital, as between the atoms. Most metals' empty p shells aren't projected on, so their neighbours' counts and shares take in part of that weight.", "The empty d shell of Ca is projected on for the shares, and not for the counts.", "The d shell of Ca is wide enough to take in part of the neighbours' states, so its weight in the filled states can be too high.", "These states are calculated without spin–orbit coupling, which would split Sn 5p."], "caution": "The crystal's structure or ground state is in some doubt; see the notes after the results.", "values": {"filled_shells": {"Sn 5s": {"electrons_per_atom": 1.8, "centre_eV": -6.16, "lower_mark_eV": -10.2, "upper_mark_eV": -1.3}, "Sn 5p": {"electrons_per_atom": 1.8, "centre_eV": null, "lower_mark_eV": null, "upper_mark_eV": -1.5}, "S 3p": {"electrons_per_atom": 4.8, "centre_eV": -3.63, "lower_mark_eV": -6.5, "upper_mark_eV": -1.8}}, "shares_within_0.3_eV_of_the_valence_band_top_percent": {"S 3p": 44, "Sn 5s": 33, "Sn 5p": 17, "Ca 3d": 1, "the rest": 5}, "shares_within_0.3_eV_of_the_conduction_band_bottom_percent": {"Sn 5p": 62, "S 3p": 11, "Sn 5s": 6, "Ca 3d": 2, "the rest": 19}, "shares_of_the_highest_filled_state_percent": {"S 3p": 44, "Sn 5s": 37, "Sn 5p": 12, "Ca 3d": 1, "the rest": 5}, "shares_of_the_lowest_empty_state_percent": {"Sn 5p": 61, "S 3p": 9, "Sn 5s": 6, "Ca 3d": 3, "the rest": 21}}, "structure": {"cell": {"a": 4.204, "b": 4.015, "c": 11.444, "beta": 95.91}, "sites": [["Ca", "1a", 0, 0, 0], ["Sn", "1a", 0.1316, 0, 0.5137], ["Sn", "1b", 0.4754, 0.5, 0.745], ["Sn", "1b", 0.6082, 0.5, 0.2507], ["S", "1a", 0.1772, 0, 0.2558], ["S", "1a", 0.8878, 0, 0.7561], ["S", "1b", 0.4915, 0.5, 0.9761], ["S", "1b", 0.7225, 0.5, 0.4786]], "relaxed_in": "r²SCAN+rVV10", "starting_structure": "a calculated one from the Open Quantum Materials Database"}, "ground_state": {"method": "r²SCAN+rVV10", "program": "our DFT code", "energy_above_hull_meV_per_atom": 56, "magnetic_order": "none"}, "notes_on_the_results": {"notes": ["Part of Sn 5p lies far down, among the s bands, which pull its lower mark down to −13.7 eV, and can pull its centre too, which comes out at −5.12 eV, so neither is given as a value.", "The remaining notes are on the crystal's structure and ground state.", "At its size, the gap in r²SCAN+rVV10 is typically 20 to 40% too narrow, by our tests, and can be under half the real one."]}, "run_times": {"this_property": ["Our DFT code, r²SCAN+rVV10 single point with density of states, 2 runs (8 atoms, 147 k-points, 910-point k-mesh for the density of states): 32 to 33 s each on 16 vCPUs (AMD EPYC).", "Of these, the runs added for the analysis of the shells (methods run: r²SCAN+rVV10) used 8.8 vCPU-minutes.", "Of these, the runs added for the analysis of the band edges (methods run: r²SCAN+rVV10) used 8.5 vCPU-minutes.", "A calculation may also rest on runs that weren't added for it."]}}